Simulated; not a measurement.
{"title": "Selective deposition: binding and first reactions of Hf(OiPr)₄ [tetraisopropoxohafnium] on methylated amorphous SiO₂ (a model of SiOCH), with 2.8 Si–CH₃ and 1.4 OH per nm²", "notation": "A star marks what is bound to the surface. OiPr is isopropoxo.", "series": [{"series": "Selective deposition: Hf(OiPr)₄ [tetraisopropoxohafnium] on each surface", "what_changes": "the surface"}, {"series": "Selective deposition: each precursor on methylated amorphous SiO₂ (a model of SiOCH), with 2.8 Si–CH₃ and 1.4 OH per nm²", "what_changes": "the precursor"}], "method": {"slab": "The slab was cut from a glass that the learned potential PET-MAD-S 1.6 quenched from the melt, and that r²SCAN+rVV10 relaxed to zero stress. Its lower part is held, and the cut bonds there are capped with H or OH. That potential chose which silanols to condense, and CH₃ then took the place of four of the six OH that were left. One OH lies in the open, and the other is sheltered, on a Si that also bears a CH₃. r²SCAN+rVV10 relaxed that, and found none of a learned potential's annealed forms lower. For this record DFT relaxed all but the 34 held atoms of the slab's 109 (Si₂₉C₄H₂₀O₅₆), in a periodic cell of 12.05 by 12.04 Å at 91° (1.45 nm²) that is 35 Å high.", "dft": "Plane-wave PAW DFT, with a cutoff of 540 eV (around which the plane waves fade out), the Γ point alone, Gaussian smearing of 0.01 eV and a dipole correction. Each gas is one molecule in a box, at the same cutoff. Structures were converged on r²SCAN+rVV10's own forces, to 0.03 eV/Å unless a doubt says otherwise, by our optimiser, in which a learned potential only chooses the next point. Each energy is then a single point with a search for lower electronic states, magnetic ones included. The values in HSE06-D3(BJ), optB88-vdW, rev-vdW-DF2 and ωB97M-V are such single points on r²SCAN+rVV10's structures, and not those methods' own minima or saddles.", "search_for_poses": "Poses of the whole molecule were proposed by the learned potential PET-MAD-S 1.6.0 and another learned potential, from 240 starts and by brief heating. DFT relaxed 7 of the lowest. The bound state is the lowest that stayed whole, of those and of the reactions' own starts, and a lower one may exist.", "search_for_reactions": "The sorts of reaction were chosen by rule, from the molecule's groups and the face's sites. Each was searched with the potential PET-MAD (PET-MAD-S 1.6, learned from r²SCAN without spin), with D3(BJ) added, from many docked starts at a few sites of each kind and from the lowest poses, by climbing from half-made bonds and by driving them. A second search with a learned potential proposed further paths. DFT followed the likeliest paths of the likeliest sorts, going by their tops and by how firmly their products are held. A product is its own path's, and a lower one may lie at another site. A saddle has a negative curvature in DFT, and was followed down on both sides. No barrier was searched for between the gas, the bound state and a path's own start. A lower path, or another reaction altogether, may exist.", "warnings": "The optimiser's points go through the program's interface for dynamics, which can warn of a trajectory's energy whenever the search jumps to an unrelated structure. A real change of electronic state at a given structure shows against its single point, and is then listed as a doubt.", "states": "All of these are r²SCAN+rVV10's, unless a key names another method. An atom's number is its place in the cell, and a bonded neighbour is any atom within about 1.3 times the sum of the covalent radii, which at a saddle can be a mere contact. Energies count from the surface before the step, with any arriving gas far away. An imaginary wavenumber is from DFT's curvature along a direction that the optimiser's model gave, so its size is a lower limit. A slab's gap and edges are those of the whole thin slab at its k-points, surface states and underside included, so they aren't the material's own. Where a molecule has no bound empty level, its LUMO is a state of its box. The dipole is the whole cell's, and is positive where its positive end is on top. Lists of vibrations hold the other atoms still, and so can give a smaller imaginary one. Positions are those of the molecule and the atoms that hold it, with the vacuum along +z."}, "known_errors": ["This method's transition states missed our check against measurements: r²SCAN+rVV10 put 18 of 19, mostly of small molecules on silicon and metals, lower against the gas than experiments do, and was off by 0.38 eV on average (76% of their mean size, or 3.7 decades in a rate at 250 °C), and rev-vdW-DF2 by 0.30 eV (59%). A second check judged r²SCAN+rVV10's mean errors by pass marks that we fixed beforehand. Its measurements are mostly of small molecules, and its desorptions mostly of weakly bound ones, near 200 K. The 55 free-energy barriers to desorption from metals were 22% off, mostly too high, which passes, but is no better than guessing one value for all (rev-vdW-DF2 was 30% off, mostly too low, and misses). Without Au and Ag r²SCAN+rVV10's error is 32%, which would miss. The 31 on bare oxides and graphite were 18% off, which passes (rev-vdW-DF2 was 29% off, and misses). The 20 prefactors of desorption were 1.5 decades off, mostly too high, which only just passes, but is no better than guessing one value for all. The 16 free-energy barriers to a first reaction on metals were 26% off, mostly too low, which misses (rev-vdW-DF2 was 26% off, mostly too low, and misses). The 14 free-energy barriers to a layer's decomposition on metals were 51% off, mostly too high, which misses, and is no better than guessing one value for all (rev-vdW-DF2 was 50% off, and misses). The worst was four times too high, in a perfect layer that left its fragments no free site, and 3 more layers gave no value. The 10 chances that a precursor reacts at a collision were 4.2 decades off, too high in 8, which misses, and is no better than guessing one value for all (rev-vdW-DF2 was 4.0 decades off, too high in 8, and misses). About half of those references are our estimates from the dose that saturates a face, whereas the calculation is for its best site. The 12 chances that H₂ or CH₄ reacts at a collision with a metal were 1.6 decades off, too high in 12, which passes (rev-vdW-DF2 was 1.0 decades off, too high in 10, and passes). The 43 full layers' densities were 27% off, which misses. On metals the outcome was right for 42 of 43 molecules that react on heating, and 18 of 27 that leave whole, which misses. Another 5 of its slowest cases hadn't ended. No rate was checked for a precursor of Mo, Ru or Hf, on a native oxide, or for any precursor on a layer.", "In r²SCAN+rVV10, 39 bound states moved by 0.02 eV on average (1% of the binding), and by 0.2 eV at most. The tops of 34 fastest reactions moved by 0.11 eV (11% of the barrier): four were lower by 0.1 to 0.5 eV, and three were higher, the worst by 0.8 and 1.2 eV. Once a slower reaction's top fell by 0.5 eV, which made it the fastest. Both searches share their potentials and their rules for sites, so they can miss the same path.", "Outside the rates, energies are electronic ones, extrapolated to no smearing, with no zero-point, thermal or entropy terms and no spin–orbit coupling. They hold for this slab and coverage, and the slab's size wasn't varied for this case.", "The face is one ideal slab, without steps, defects or impurities other than any that its description names, and it carries one such molecule in each cell.", "These are calculated steps on ideal slabs, and no forecast of whether or where a film grows, even where the methods agree. A rule that we built on such steps called 22 of 50 published cases of selective deposition rightly (44%), where always saying “no selectivity” gets 25.", "The SiOCH slab may not be in its lowest form. "], "doubts": ["This is one patch of 1.5 nm² of one glass, whose sites differ from each other and from other patches'. It has strained small rings, and hollows about 5 Å deep. Its methyls are all on top, where a real low-k film also has them inside, and often pores."], "binding": {"value": {"quantity": "adsorption energy, which is negative where it binds. With its sign turned it's the barrier to desorption, if none lies in the way of adsorption", "eV": {"r²SCAN+rVV10": -1.43, "HSE06-D3(BJ)": -1.48, "optB88-vdW": -1.68, "rev-vdW-DF2": -1.19, "ωB97M-V": -1.57}, "agreement": "The slab's 5 methods with dispersion agree on the sign, and span 0.49 eV, or 34% of r²SCAN+rVV10's value."}, "relaxed_poses_above_the_lowest_in_r²SCAN+rVV10_eV": "0.00, 0.02, 0.03, 0.06, 0.07, 0.09, 0.09. These are the relaxations' own energies, before any search for a lower magnetic state.", "held_by": "1 bond between its Hf and the face's O and 1 bond between its O and the face's Si", "shortest_distances_Å": {"its Hf to the face's O": 2.16, "its O to the face's Si": 1.8}, "its_most_stretched_bond": "Hf–O, by 15%", "states": {"the surface alone": {"bonded_neighbours_Å": {"Si71": "O78 1.61, O106 1.62, O65 1.62, O66 1.65", "O106": "H107 0.96, Si71 1.62"}, "bader_charges_e": {"Si71": 3.35, "O106": -1.43}, "gap_eV": {"r²SCAN+rVV10": 6.29, "HSE06-D3(BJ)": 7.33}, "band_edges_from_the_vacuum_eV": {"r²SCAN+rVV10": {"highest_filled": -7.73, "lowest_empty": -1.43}, "HSE06-D3(BJ)": {"highest_filled": -8.57, "lowest_empty": -1.24}}, "dipole_e_Å": -0.13}, "the free molecule": {"bonded_neighbours_Å": {"Hf110": "O125 1.92, O136 1.92, O147 1.92, O114 1.92", "O114": "C112 1.41, Hf110 1.92"}, "bader_charges_e": {"Hf110": 2.64, "O114": -1.27}, "homo_lumo_gap_eV": {"r²SCAN+rVV10": 5.94, "HSE06-D3(BJ)": 6.44}}, "the bound molecule": {"bonded_neighbours_Å": {"Si71": "O78 1.65, O66 1.67, O65 1.69, O106 1.76, O114 1.80", "O106": "H107 0.96, Si71 1.76, Hf110 2.16", "Hf110": "O136 1.91, O125 1.91, O147 1.92, O106 2.16, O114 2.22", "O114": "C112 1.45, Si71 1.80, Hf110 2.22"}, "bader_charges_e": {"Si71": 3.36, "O106": -1.41, "Hf110": 2.67, "O114": -1.36, "sum over the atoms from the gas": -0.01}, "gap_eV": {"r²SCAN+rVV10": 5.08, "HSE06-D3(BJ)": 6.06}, "dipole_e_Å": 0.22}}, "vibrations": {"method": "r²SCAN+rVV10, harmonic, with imaginary wavenumbers written as negative", "moving_atoms": "C12H29HfO5Si", "zero_point_energy_less_the_reactants_eV": 0.12, "wavenumbers_per_cm": [3822, 3143, 3121, 3116, 3114, 3111, 3110, 3107, 3105, 3099, 3099, 3096, 3096, 3093, 3090, 3084, 3081, 3077, 3031, 3022, 3019, 3017, 3016, 3015, 3011, 3008, 2968, 2966, 2953, 1503, 1501, 1497, 1493, 1487, 1485, 1482, 1479, 1477, 1476, 1473, 1470, 1470, 1467, 1466, 1465, 1402, 1397, 1396, 1391, 1387, 1381, 1380, 1378, 1375, 1366, 1364, 1361, 1361, 1355, 1352, 1352, 1204, 1199, 1183, 1181, 1175, 1159, 1155, 1151, 1148, 1147, 1146, 1137, 1048, 1032, 1027, 1002, 968, 939, 936, 933, 931, 929, 921, 919, 915, 864, 862, 859, 858, 710, 643, 631, 567, 555, 543, 541, 535, 529, 488, 464, 459, 447, 440, 434, 429, 415, 409, 362, 328, 317, 306, 292, 287, 276, 275, 250, 245, 232, 226, 221, 207, 194, 184, 159, 152, 144, 122, 114, 109, 92, 81, 78, 67, 64, 60, 55, 45, 38, 35, 28, 26, 22, -17]}, "positions_Å": "O65 10.69 1.74 13.41; O66 10.68 -0.80 13.98; Si71 10.51 0.69 14.72; O78 8.94 1.16 14.97; O106 12.08 1.30 15.24; H107 12.55 1.86 14.61; Hf110 12.56 0.81 17.28; C111 10.08 -2.21 16.97; C112 9.67 -0.75 17.07; C113 9.51 -0.31 18.51; O114 10.66 0.09 16.42; H115 11.03 -2.36 17.48; H116 10.20 -2.51 15.93; H117 9.33 -2.85 17.42; H118 8.73 -0.58 16.55; H119 10.42 -0.50 19.08; H120 8.70 -0.87 18.98; H121 9.28 0.76 18.57; C122 15.25 -1.64 18.31; C123 13.78 -2.01 18.40; C124 13.37 -2.47 19.79; O125 12.98 -0.91 18.03; H126 15.50 -1.31 17.31; H127 15.87 -2.50 18.56; H128 15.47 -0.83 19.01; H129 13.57 -2.82 17.69; H130 12.31 -2.71 19.82; H131 13.57 -1.67 20.52; H132 13.94 -3.35 20.09; C133 11.50 1.80 20.97; C134 11.59 2.72 19.77; C135 12.67 3.77 19.94; O136 11.82 1.97 18.60; H137 12.44 1.26 21.09; H138 10.70 1.07 20.85; H139 11.31 2.37 21.89; H140 10.62 3.23 19.64; H141 13.63 3.29 20.11; H142 12.75 4.39 19.05; H143 12.45 4.42 20.80; C144 15.60 3.43 17.60; C145 15.49 2.24 16.66; C146 15.50 2.65 15.20; O147 14.31 1.53 16.95; H148 15.62 3.10 18.64; H149 14.74 4.09 17.46; H150 16.50 4.01 17.40; H151 16.33 1.56 16.84; H152 14.65 3.31 14.99; H153 15.43 1.77 14.56; H154 16.41 3.19 14.95"}, "reactions": [{"sort": "exchange of its OiPr with the face's O–H", "equation": "O–H* + Hf(OiPr)₄ → O–Hf(OiPr)₃* + iPrOH", "reacting_bonds": {"where_the_path's_search_began": "at an OH bonded to one Si, with that group's own hydrogen", "bonds_to_form": ["H107–O114", "Hf110–O106"], "bonds_to_break": ["O106–H107"], "bonds_free_to_break_or_stay": ["Hf110–O114"]}, "outcome": "One saddle was found on the path.", "values": [{"quantity": "barrier, from the bound molecule to the highest saddle", "eV": {"r²SCAN+rVV10": 0.24, "HSE06-D3(BJ)": 0.24, "optB88-vdW": 0.14, "rev-vdW-DF2": 0.18, "ωB97M-V": 0.32}, "agreement": "The slab's 5 methods with dispersion span 0.18 eV, or 75% of r²SCAN+rVV10's value."}, {"quantity": "energy of the highest saddle, from the reactants apart", "eV": {"r²SCAN+rVV10": -1.19, "HSE06-D3(BJ)": -1.25, "optB88-vdW": -1.54, "rev-vdW-DF2": -1.01, "ωB97M-V": -1.25}, "agreement": "The slab's 5 methods with dispersion agree on the sign, and span 0.53 eV, or 45% of r²SCAN+rVV10's value."}, {"quantity": "reaction energy with all the products on the surface, from the reactants apart", "eV": {"r²SCAN+rVV10": -1.75, "HSE06-D3(BJ)": -1.85, "optB88-vdW": -2.07, "rev-vdW-DF2": -1.56, "ωB97M-V": -1.88}, "agreement": "The slab's 5 methods with dispersion agree on the sign, and span 0.51 eV, or 29% of r²SCAN+rVV10's value."}, {"quantity": "reaction energy with the by-product in the gas, from the reactants apart", "eV": {"r²SCAN+rVV10": -0.76, "HSE06-D3(BJ)": -0.95, "optB88-vdW": -0.98, "rev-vdW-DF2": -0.71, "ωB97M-V": -0.84}, "agreement": "The slab's 5 methods with dispersion agree on the sign, and span 0.27 eV, or 36% of r²SCAN+rVV10's value."}, {"quantity": "desorption energy of the by-product, which includes the surface's relaxation afterwards, with no barrier searched for", "eV": {"r²SCAN+rVV10": 0.99, "HSE06-D3(BJ)": 0.9, "optB88-vdW": 1.09, "rev-vdW-DF2": 0.85, "ωB97M-V": 1.04}, "agreement": "The slab's 5 methods with dispersion agree on the sign, and span 0.24 eV, or 24% of r²SCAN+rVV10's value."}], "states": [{"state": "the path's start", "is": "a minimum", "energy_eV": -1.35, "lengths_Å": {"H107–O114": 1.74, "Hf110–O106": 3.43, "O106–H107": 0.99, "Hf110–O114": 1.99}, "bonded_neighbours_Å": {"O106": "H107 0.99, Si71 1.60", "H107": "O106 0.99", "Hf110": "O136 1.91, O147 1.91, O125 1.92, O114 1.99", "O114": "C112 1.43, Hf110 1.99"}, "bader_charges_e": {"O106": -1.5, "H107": 0.64, "Hf110": 2.63, "O114": -1.24, "sum over the atoms from the gas": 0.05}, "gap_eV": {"r²SCAN+rVV10": 5.0, "HSE06-D3(BJ)": 6.0}, "dipole_e_Å": 0.04}, {"state": "the saddle", "is": "a saddle", "energy_eV": -1.19, "lengths_Å": {"H107–O114": 1.25, "Hf110–O106": 2.39, "O106–H107": 1.17, "Hf110–O114": 2.11}, "angles_deg": {"O106–H107–O114": 146, "Hf110–O114–H107": 81, "H107–O106–Hf110": 70, "O114–Hf110–O106": 62}, "imaginary_wavenumber_per_cm": 579, "bonded_neighbours_Å": {"O106": "H107 1.17, Si71 1.61, Hf110 2.39", "H107": "O106 1.17, O114 1.25, Hf110 2.28", "Hf110": "O147 1.91, O125 1.92, O136 1.92, O114 2.11, O106 2.39, H107 2.28", "O114": "H107 1.25, C112 1.44, Hf110 2.11"}, "bader_charges_e": {"O106": -1.54, "H107": 0.63, "Hf110": 2.67, "O114": -1.24}, "gap_eV": {"r²SCAN+rVV10": 4.79, "HSE06-D3(BJ)": 5.79}, "dipole_e_Å": -0.03}, {"state": "the path's end", "is": "a minimum", "energy_eV": -1.75, "lengths_Å": {"H107–O114": 0.97, "Hf110–O106": 2.03, "O106–H107": 2.31, "Hf110–O114": 2.31}, "bonded_neighbours_Å": {"O106": "Si71 1.58, Hf110 2.03", "H107": "O114 0.97", "Hf110": "O147 1.93, O136 1.94, O125 1.94, O106 2.03, O114 2.31", "O114": "H107 0.97, C112 1.46, Hf110 2.31"}, "bader_charges_e": {"O106": -1.56, "H107": 0.6, "Hf110": 2.68, "O114": -1.17}, "gap_eV": {"r²SCAN+rVV10": 4.59, "HSE06-D3(BJ)": 5.59}, "dipole_e_Å": -0.14}, {"state": "the surface after the step", "is": "a minimum", "lengths_Å": {"Hf110–O106": 1.97}, "bonded_neighbours_Å": {"O106": "Si71 1.59, Hf110 1.97", "Hf110": "O125 1.91, O136 1.91, O147 1.92, O106 1.97"}, "bader_charges_e": {"O106": -1.53, "Hf110": 2.65}, "gap_eV": {"r²SCAN+rVV10": 5.21, "HSE06-D3(BJ)": 6.18}, "band_edges_from_the_vacuum_eV": {"r²SCAN+rVV10": {"highest_filled": -6.3, "lowest_empty": -1.09}, "HSE06-D3(BJ)": {"highest_filled": -7.08, "lowest_empty": -0.9}}, "dipole_e_Å": 0.14}, {"state": "the leaving gas", "is": "a molecule of C₃H₈O", "lengths_Å": {"H107–O114": 0.96}, "bonded_neighbours_Å": {"H107": "O114 0.96", "O114": "H107 0.96, C112 1.43"}, "bader_charges_e": {"H107": 0.55, "O114": -1.11}, "homo_lumo_gap_eV": {"r²SCAN+rVV10": 6.31, "HSE06-D3(BJ)": 6.9}}], "vibrations_at_its_top": {"method": "r²SCAN+rVV10, harmonic, with imaginary wavenumbers written as negative", "moving_atoms": "C12H29HfO5", "zero_point_energy_less_the_reactants_eV": -0.02, "wavenumbers_per_cm": [3144, 3120, 3115, 3107, 3105, 3105, 3105, 3102, 3098, 3095, 3092, 3091, 3090, 3090, 3087, 3078, 3031, 3021, 3019, 3015, 3014, 3014, 3012, 3010, 3004, 2992, 2959, 2951, 1712, 1503, 1499, 1497, 1491, 1485, 1484, 1482, 1481, 1477, 1475, 1473, 1471, 1470, 1468, 1467, 1465, 1404, 1394, 1393, 1390, 1386, 1378, 1376, 1373, 1368, 1364, 1363, 1362, 1362, 1355, 1354, 1354, 1209, 1207, 1191, 1182, 1181, 1178, 1158, 1154, 1148, 1148, 1147, 1144, 1142, 1050, 1030, 1026, 989, 943, 936, 936, 934, 931, 921, 919, 917, 879, 861, 857, 855, 811, 567, 553, 550, 548, 507, 468, 462, 455, 450, 438, 418, 415, 407, 360, 334, 322, 319, 309, 305, 296, 289, 278, 273, 253, 236, 236, 199, 188, 160, 156, 138, 127, 113, 111, 97, 90, 87, 75, 71, 68, 61, 55, 51, 47, 44, 36, 29, 25, 10, -510]}, "positions_Å": {"the saddle": "Si71 10.41 0.70 14.53; O106 11.43 0.88 15.76; H107 12.57 1.00 15.55; Hf110 12.67 -0.26 17.45; C111 14.30 2.99 15.75; C112 14.84 1.57 15.82; C113 15.75 1.37 17.01; O114 13.73 0.65 15.88; H115 15.12 3.70 15.61; H116 13.77 3.23 16.67; H117 13.61 3.10 14.91; H118 15.40 1.34 14.90; H119 15.20 1.57 17.94; H120 16.59 2.05 16.96; H121 16.12 0.35 17.04; C122 14.28 -3.56 18.51; C123 14.89 -2.22 18.88; C124 16.33 -2.11 18.42; O125 14.12 -1.18 18.31; H126 13.24 -3.61 18.84; H127 14.84 -4.38 18.99; H128 14.31 -3.71 17.43; H129 14.85 -2.09 19.97; H130 16.76 -1.15 18.72; H131 16.39 -2.18 17.33; H132 16.93 -2.90 18.86; C133 10.38 -3.63 18.19; C134 10.17 -2.37 17.36; C135 9.14 -1.45 17.99; O136 11.39 -1.67 17.23; H137 10.65 -3.37 19.21; H138 11.18 -4.23 17.76; H139 9.46 -4.22 18.21; H140 9.85 -2.66 16.35; H141 9.50 -1.10 18.96; H142 8.96 -0.58 17.35; H143 8.19 -1.97 18.15; C144 10.18 2.41 18.70; C145 11.44 2.02 19.46; C146 12.36 3.21 19.69; O147 12.13 1.02 18.75; H148 9.52 1.55 18.57; H149 10.45 2.79 17.71; H150 9.63 3.19 19.24; H151 11.15 1.60 20.44; H152 13.27 2.89 20.20; H153 11.86 3.97 20.30; H154 12.63 3.66 18.73", "the surface after the step": "Si71 10.30 0.69 14.51; O106 11.13 0.86 15.86; Hf110 11.29 0.62 17.81; C122 15.03 -0.95 18.10; C123 14.54 0.48 17.95; C124 14.80 1.04 16.56; O125 13.15 0.53 18.22; H126 14.82 -1.32 19.11; H127 16.11 -1.00 17.93; H128 14.54 -1.59 17.37; H129 15.04 1.12 18.70; H130 14.44 2.07 16.49; H131 14.28 0.44 15.82; H132 15.87 1.02 16.32; C133 10.11 -3.32 17.82; C134 9.79 -2.18 18.77; C135 10.30 -2.46 20.18; O136 10.37 -0.99 18.29; H137 11.19 -3.48 17.78; H138 9.77 -3.08 16.81; H139 9.62 -4.24 18.14; H140 8.71 -2.03 18.80; H141 11.38 -2.60 20.16; H142 10.07 -1.62 20.84; H143 9.83 -3.36 20.59; C144 9.50 4.23 19.22; C145 10.47 3.15 19.67; C146 11.87 3.69 19.89; O147 10.50 2.11 18.72; H148 8.50 3.82 19.10; H149 9.82 4.64 18.25; H150 9.46 5.05 19.94; H151 10.10 2.73 20.62; H152 12.55 2.89 20.21; H153 11.88 4.47 20.66; H154 12.26 4.12 18.96"}}], "rates": {"about": "Rates are by transition-state theory, from each named method's energies on r²SCAN+rVV10's structures, with a value for each temperature. The spread is the range of the methods' logarithms. rev-vdW-DF2 and optB88-vdW are close kin, so their agreement shows little. Gases are ideal, with their translation, rigid rotation, symmetry number and spin. Calculated vibrations are r²SCAN+rVV10's harmonic ones, of the whole molecule and of the surface's light atoms that it engages. A small imaginary one counts as real, and any under 50 cm⁻¹ is raised to that. Every site is taken to cover 0.2 nm², to match the calculated one, to ignore its neighbours and to trap each molecule that strikes it while it's empty. Desorption follows from that by detailed balance. “At once” marks a constant over kT/h, about 10¹³ s⁻¹, where this theory fails and no spread is given. A reaction's rate is how fast an unreacted site is converted for good, if that were its only reaction. A product can fall back until its by-product leaves, or until a further step uses it up, which is assumed to take a second. Only the time that a site spends unreacted is counted, so a rate can exceed that step's. The rate includes the wait for a molecule, so it can't exceed the collisions, and methods that all reach that limit may still differ on the barrier. Tunnelling, other conformers and a weakly bound molecule's free gliding are left out, so the spread isn't the whole error. These are single steps on an ideal face, and not rates of growth.", "celsius": [150, 250, 350, 450], "gas_pressure_Pa": 10, "log10_collisions_with_a_site_per_second": [4.1, 4.1, 4.0, 4.0], "the_whole_molecule": {"vibrations": "calculated", "entropy_of_adsorption_J_per_mol_K_at_250_C_and_1_bar": -271, "desorption": {"log10_prefactor_per_second_at_250_C": 22.0, "arrhenius_activation_energy_eV_at_250_C": {"r²SCAN+rVV10": 1.29, "rev-vdW-DF2": 1.06, "optB88-vdW": 1.54, "HSE06-D3(BJ)": 1.35, "ωB97M-V": 1.43}, "log10_rate_constant_per_second": {"r²SCAN+rVV10": [6.6, 9.5, 11.5, 12.9], "rev-vdW-DF2": [9.4, 11.8, "at once", "at once"], "optB88-vdW": [3.6, 7.1, 9.5, 11.2], "HSE06-D3(BJ)": [5.9, 9.0, 11.0, 12.5], "ωB97M-V": [4.9, 8.2, 10.4, 12.0], "spread": [5.8, 4.7, null, null]}}, "log10_share_of_sites_taken_if_it_did_not_react": {"r²SCAN+rVV10": [-2.5, -5.5, -7.5, -8.9], "rev-vdW-DF2": [-5.3, -7.7, -9.4, -10.6], "optB88-vdW": [-0.1, -3.1, -5.5, -7.2], "HSE06-D3(BJ)": [-1.8, -4.9, -7.0, -8.5], "ωB97M-V": [-0.9, -4.1, -6.4, -8.0], "spread": [5.2, 4.6, 3.9, 3.4]}}, "reactions": [{"equation": "O–H* + Hf(OiPr)₄ → O–Hf(OiPr)₃* + iPrOH", "vibrations": "calculated", "over_its_transition_state_from_the_bound_molecule": {"log10_prefactor_per_second_at_250_C": 13.1, "arrhenius_activation_energy_eV_at_250_C": {"r²SCAN+rVV10": 0.12, "rev-vdW-DF2": 0.07, "optB88-vdW": 0.02, "HSE06-D3(BJ)": 0.12, "ωB97M-V": 0.2}, "log10_rate_constant_per_second": {"r²SCAN+rVV10": [11.7, 11.9, 12.1, 12.2], "rev-vdW-DF2": [12.3, 12.4, 12.5, 12.6], "optB88-vdW": [12.9, 12.9, 12.9, 12.9], "HSE06-D3(BJ)": [11.6, 11.9, 12.1, 12.2], "ωB97M-V": [10.7, 11.1, 11.4, 11.7], "spread": [2.2, 1.8, 1.5, 1.2]}}, "log10_reverse_rate_constant_per_second": {"r²SCAN+rVV10": [6.4, 7.4, 8.1, 8.6], "rev-vdW-DF2": [6.5, 7.5, 8.1, 8.6], "optB88-vdW": [6.7, 7.7, 8.3, 8.8], "HSE06-D3(BJ)": [5.9, 7.0, 7.7, 8.3], "ωB97M-V": [5.5, 6.7, 7.5, 8.1], "spread": [1.2, 1.0, 0.8, 0.7]}, "desorption_of_its_by_product": {"log10_prefactor_per_second_at_250_C": 17.6, "arrhenius_activation_energy_eV_at_250_C": {"r²SCAN+rVV10": 0.88, "rev-vdW-DF2": 0.74, "optB88-vdW": 0.98, "HSE06-D3(BJ)": 0.8, "ωB97M-V": 0.93}, "log10_rate_constant_per_second": {"r²SCAN+rVV10": [7.1, 9.1, 10.5, 11.4], "rev-vdW-DF2": [8.7, 10.5, 11.6, 12.4], "optB88-vdW": [5.9, 8.2, 9.7, 10.7], "HSE06-D3(BJ)": [8.1, 10.0, 11.2, 12.0], "ωB97M-V": [6.5, 8.7, 10.1, 11.1], "spread": [2.8, 2.3, 1.9, 1.7]}}, "log10_chance_that_a_colliding_molecule_reacts_before_it_leaves": {"r²SCAN+rVV10": [0.0, 0.0, -0.1, -0.8], "rev-vdW-DF2": [0.0, -0.1, -1.0, -2.0], "optB88-vdW": [0.0, 0.0, 0.0, 0.0], "HSE06-D3(BJ)": [0.0, 0.0, 0.0, -0.5], "ωB97M-V": [0.0, 0.0, 0.0, -0.5], "spread": [0.0, 0.1, 1.0, 2.0]}, "log10_rate_per_site_per_second": {"r²SCAN+rVV10": [4.1, 4.1, 3.9, 3.2], "rev-vdW-DF2": [4.1, 4.0, 3.1, 2.0], "optB88-vdW": [4.1, 4.1, 4.0, 4.0], "HSE06-D3(BJ)": [4.1, 4.1, 4.0, 3.5], "ωB97M-V": [4.1, 4.1, 4.0, 3.5], "spread": [0.0, 0.1, 0.9, 2.0]}}]}, "run_times": ["placing of the adsorbate's starts, by geometry alone: 12 s on 4 vCPUs (Intel Xeon).", "relaxations with a learned potential, and not DFT, 2 runs (154 atoms): 3 to 66 s each on one shared H100.", "anneals by molecular dynamics, and relaxations with a learned potential, and not DFT, 2 runs (142 to 154 atoms): 39 to 52 s each on one shared H100.", "search for poses with the learned potential PET-MAD-S 1.6.0 and D3 (154 atoms): 2,360 s on 16 vCPUs (AMD EPYC).", "r²SCAN+rVV10 relaxation, with the learned potential PET-MAD choosing the steps, 12 runs (109 to 154 atoms): 38 to 387 s each on 16 vCPUs (AMD EPYC, Intel Xeon).", "r²SCAN+rVV10 single point, with a search for lower electronic states, 9 runs (109 to 154 atoms): 52 to 153 s each on 16 vCPUs (AMD EPYC, Intel Xeon).", "r²SCAN+rVV10 relaxation of a molecule in the DFT code, with the learned potential PET-MAD choosing the steps (45 atoms): 133 s on 16 vCPUs (AMD EPYC).", "r²SCAN+rVV10 single point of a molecule in the DFT code, with a search for lower electronic states (45 atoms): 87 s on 16 vCPUs (AMD EPYC).", "search for the step's paths with the learned potential PET-MAD and D3(BJ) (154 atoms): 4,373 s on 32 vCPUs (AMD EPYC).", "first guesses at the step's saddles with the learned potential PET-MAD and D3(BJ) (154 atoms): 634 s on 16 vCPUs (Intel Xeon).", "searches for saddles and their ends with a learned potential, and not DFT, 3 runs (154 atoms): 46 to 185 s each on one shared H100.", "turning groups about their bonds, with no energies: 3 s on 4 vCPUs (Intel Xeon).", "checks of the proposed structures with the learned potential PET-MAD and D3(BJ) (154 atoms): 1,155 s on 8 vCPUs (AMD EPYC).", "r²SCAN+rVV10 search for saddles and their ends in the DFT code, with the learned potential PET-MAD choosing the steps (154 atoms): 2,882 s on 32 vCPUs (AMD EPYC).", "r²SCAN+rVV10 relaxation of a molecule in the DFT code, with the learned potential PET-MAD choosing the steps (12 atoms): 71 s on 8 vCPUs (Intel Xeon).", "r²SCAN+rVV10 single point of a molecule in the DFT code, with a search for lower electronic states (12 atoms): 55 s on 8 vCPUs (Intel Xeon).", "rev-vdW-DF2 single point of a molecule in the DFT code, with a search for lower electronic states (45 atoms): 51 s on 16 vCPUs (AMD EPYC).", "optB88-vdW single point of a molecule in the DFT code, with a search for lower electronic states (45 atoms): 54 s on 16 vCPUs (AMD EPYC).", "HSE06-D3(BJ) single point of a molecule in the DFT code, with a search for lower electronic states (45 atoms): 15 s on one H200.", "ωB97M-V single point of a molecule in the DFT code, with a search for lower electronic states (45 atoms): 24 s on one H200.", "rev-vdW-DF2 single point of a molecule in the DFT code, with a search for lower electronic states (12 atoms): 35 s on 8 vCPUs (Intel Xeon).", "optB88-vdW single point of a molecule in the DFT code, with a search for lower electronic states (12 atoms): 40 s on 8 vCPUs (Intel Xeon).", "HSE06-D3(BJ) single point of a molecule in the DFT code, with a search for lower electronic states (12 atoms): 39 s on 8 vCPUs (Intel Xeon).", "ωB97M-V single point of a molecule in the DFT code, with a search for lower electronic states (12 atoms): 116 s on 8 vCPUs (Intel Xeon).", "rev-vdW-DF2 single point, with a search for lower electronic states, 2 runs (109 to 154 atoms): 49 to 128 s each on 16 vCPUs (AMD EPYC, Intel Xeon).", "optB88-vdW single point, with a search for lower electronic states, 2 runs (109 to 154 atoms): 37 to 112 s each on 16 vCPUs (AMD EPYC, Intel Xeon).", "HSE06-D3(BJ) single point, with a search for lower electronic states (109 atoms): 16 s on one H200.", "ωB97M-V single point, with a search for lower electronic states (109 atoms): 30 s on one H200.", "rev-vdW-DF2 single points on 4 structures in the DFT code, with a search for lower electronic states (154 atoms): 800 s on 16 vCPUs (Intel Xeon).", "optB88-vdW single points on 4 structures in the DFT code, with a search for lower electronic states (154 atoms): 244 s on 16 vCPUs (AMD EPYC).", "HSE06-D3(BJ) single points on 4 structures in the DFT code, with a search for lower electronic states (154 atoms): 2,792 s on 16 vCPUs (Intel Xeon).", "a run of the DFT code that needed more memory, 2 runs (142 to 154 atoms): 430 to 3,488 s each on 16 vCPUs (AMD EPYC, Intel Xeon).", "ωB97M-V single points on 4 structures in the DFT code, with a search for lower electronic states (154 atoms): 11,696 s on 32 vCPUs (Intel Xeon).", "r²SCAN+rVV10 force constants by finite differences in the DFT code, 27 runs (45 to 154 atoms): 116 to 2,192 s each on 16 vCPUs (AMD EPYC, Intel Xeon).", "HSE06-D3(BJ) single point, with a search for lower electronic states (154 atoms): 382 s on 16 vCPUs (Intel Xeon).", "ωB97M-V single point, with a search for lower electronic states (154 atoms): 2,507 s on 32 vCPUs (Intel Xeon).", "r²SCAN+rVV10 force constants by finite differences in the DFT code (12 atoms): 658 s on 8 vCPUs (Intel Xeon)."]}